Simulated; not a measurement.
{"formula": "AgBS2O8", "space_group": "P4/ncc", "property": "effective masses", "method": {"name": "r²SCAN without spin–orbit coupling or phonons, as the bare bands' conductivity masses, averaged over each edge's carriers at 300 K", "program": "The DFT code and BoltzTraP2 26.3.1", "known_error": "We have no test on bands as narrow as its holes', whose masses depend strongly on the functional, and whose real carriers often hop as small polarons, while in our tests the electrons' masses of 12 semiconductors were 8% off HSE06's."}, "notes": ["A carrier's mass is the harmonic mean over directions.", "The distance to the next band is the least at one k-point, among the states within 0.1 eV of the edge.", "Coordinates of k are in the reciprocal axes of the conventional cell.", "The remaining notes are on the crystal's structure and ground state.", "r²SCAN puts Cu's and Ag's filled d levels too high, so such a compound's gap is typically 0.8 to 1.5 eV too narrow, and can close."], "structure": {"origin_choice": 2, "cell": {"a": 8.68, "c": 7.298}, "sites": [["Ag", "4c", 0.25, 0.25, 0.0749], ["B", "4b", 0.75, 0.25, 0], ["S", "8f", 0.0875, 0.9125, 0.25], ["O", "16g", 0.0616, 0.115, 0.8277], ["O", "16g", 0.1122, 0.7176, 0.8908]], "relaxed_in": "r²SCAN", "starting_structure": "a calculated one from the Open Quantum Materials Database"}, "values": {"electron_mass_mₑ": 0.71, "electron_masses_by_direction_mₑ": {"in the ab plane": 0.68, "along c": 0.79}, "electron_density_of_states_mass_mₑ": 0.7, "effective_density_of_conduction_states_at_300_K_per_cm3": 1.5e+19, "conduction_bottom_at": "Γ", "distance_to_the_next_conduction_band_eV": 1.03, "hole_mass_mₑ": 12, "hole_masses_by_direction_mₑ": {"in the ab plane": 10, "along c": 19}, "hole_density_of_states_mass_mₑ": 23, "effective_density_of_valence_states_at_300_K_per_cm3": 2.8e+21, "valence_top_at": "near k = (0.5, 0.5, 0.34)", "distance_to_the_next_valence_band_eV": 0.0}, "ground_state": {"method": "r²SCAN", "program": "dft", "energy_above_hull_meV_per_atom": 0, "magnetic_order": "none"}, "notes_on_the_results": {"notes": ["Two bands meet at the valence top, to within 5 meV.", "The interpolation failed our checks on a uniform k-mesh of 96 points, so these masses are from one of 250, with any finer points near the band edges."]}, "run_times": {"this_property": ["r²SCAN single point with band energies, 12 runs (48 atoms, 16 k-points): from 11 s (bands at 18 k-points) to 2.1 min (bands at 320 k-points) on 16 vCPUs (AMD EPYC), summing to 13 min.", "r²SCAN single point with band energies, 2 runs (48 atoms, 16 k-points, bands at 1 k-point): 15 to 19 s each on 4 vCPUs (AMD EPYC).", "BoltzTraP2, band interpolation and Boltzmann transport, 2 runs (48 atoms, 19 bands): 9 s (256 irreducible k-points) and 29 s (956 irreducible k-points) on 4 vCPUs (Intel Xeon).", "Together these used 3.5 vCPU-hours."]}}